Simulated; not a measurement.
{"formula": "Na2In2SiS6", "space_group": "Cc", "property": "the band gap in the modified Becke–Johnson potential, a semilocal stand-in for a hybrid", "method": {"name": "the mBJ potential, starting from the crystal as relaxed in r²SCAN", "program": "VASP 6.6.1", "run_in": "mBJ", "in_general": "Tran and Blaha's potential (2009) is made for gaps. It is self-consistent on the ground state's structure and magnetic order, without spin–orbit coupling. In our tests against measured gaps, it erred by 0.2 eV without bias for 29 common s–p semiconductors, where r²SCAN was 0.55 too low. mBJ averaged 0.7 too low for wide-gap insulators, 0.4 for empty d shells and 1.3 for copper(I). Open d shells can be far off. VASP gives the potential and its levels, and our own scripts find the band edges.", "caveats": ["The authors of mBJ fitted its two parameters to the measured band gaps of 23 solids, and this crystal may have been among them."]}, "structure": {"cell": {"a": 12.023, "b": 7.901, "c": 12.318, "beta": 108.26}, "sites": [["Na", "4a", 0, 0.0718, 0], ["Na", "4a", 0.2199, 0.2915, 0.6811], ["In", "4a", 0.0433, 0.4116, 0.3175], ["In", "4a", 0.3606, 0.0524, 0.0157], ["Si", "4a", 0.2978, 0.2176, 0.2592], ["S", "4a", 0.0235, 0.279, 0.4901], ["S", "4a", 0.2235, 0.0071, 0.3188], ["S", "4a", 0.2243, 0.2354, 0.079], ["S", "4a", 0.256, 0.4432, 0.3359], ["S", "4a", 0.421, 0.2045, 0.6333], ["S", "4a", 0.4841, 0.2181, 0.3083]], "relaxed_in": "r²SCAN", "starting_structure": "a measured one from the Crystallography Open Database"}, "values": {"band_gap_in_mBJ_in_eV": 3.69, "excess_of_the_least_direct_gap_over_the_band_gap_in_mBJ_in_eV": 0}, "notes_on_the_results": {"notes": ["Band gap in mBJ, by VASP, on the structure that r²SCAN gave: 3.69 eV, direct, at Γ.", "The potential's strength c, which follows from the cell's mean of |∇ρ|/ρ, is 1.30. Becke and Johnson's own potential has c = 1.", "Band gap in r²SCAN itself, by our DFT code in the ground state: 2.85 eV, direct, at Γ."]}, "run_times": {"this_calculation": ["VASP, mBJ ground state and band-edge search (22 atoms, 24 k-points): 19 min on 16 vCPUs (Intel Xeon)."]}}